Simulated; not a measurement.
{"formula": "Ba2ZnSbP", "space_group": "P2_1/m", "property": "refractive index and optical absorption", "method": {"name": "r²SCAN+rVV10 by independent particles, moved to HSE06's gap, without excitons, local fields, phonons or spin–orbit coupling", "program": "dft", "known_error": "In our tests on 54 crystals with direct gaps over 1.2 eV, it missed the refractive index measured below the gap by 3% on average, while Abbe numbers were about a quarter too high, and absorption near the edge was often only half the measured."}, "notes": ["If p, d or f levels of Sb form a band edge, spin–orbit coupling mixes them, which can brighten a weak or forbidden transition, though not one that parity forbids, and can shrink the spread between polarisations.", "The remaining notes are on the crystal's structure and ground state.", "Without spin–orbit coupling, a narrow gap in r²SCAN+rVV10 of a compound of Sb, Te, Hg or Tl can be too wide as well as too narrow."], "structure": {"cell": {"a": 7.73, "b": 4.583, "c": 9.902, "beta": 106.8}, "sites": [["Ba", "2e", 0.1944, 0.25, 0.396], ["Ba", "2e", 0.2333, 0.25, 0.9665], ["Zn", "2e", 0.5196, 0.25, 0.7391], ["Sb", "2e", 0.6732, 0.25, 0.3034], ["P", "2e", 0.8245, 0.25, 0.8259]], "relaxed_in": "r²SCAN+rVV10", "starting_structure": "a calculated one from the Alexandria database"}, "values": {"refractive_index_at_long_wavelengths": 3.04, "electronic_permittivity": 9.22, "refractive_index_at_589_nm": 3.69, "refractive_index_at_589_nm_by_polarisation": {"at 38° from a": 3.38, "at 21° from c": 3.44, "along b": 4.25}, "birefringence_at_long_wavelengths": 0.551, "birefringence_at_589_nm": 0.873, "abbe_number": null, "onset_of_direct_absorption_at_1_per_μm_eV": 1.41, "onset_above_band_gap_eV": 0.46, "onset_of_direct_absorption_at_10_per_μm_eV": 1.77, "direct_absorption_at_589_nm_per_μm": 23, "efficiency_of_an_ideal_solar_cell_0.5_μm_thick_by_direct_absorption_percent": 20.2}, "ground_state": {"method": "r²SCAN+rVV10", "program": "dft", "energy_above_hull_meV_per_atom": 8, "magnetic_order": "none"}, "notes_on_the_results": {"notes": ["Every transition is moved up by 0.32 eV, which makes the least direct gap 0.96 eV, as in HSE06. That is also its band gap.", "The transition across r²SCAN+rVV10's least direct gap, at Γ, is forbidden or nearly so: its Kane energy 2|p|²/m is under 0.01 eV. The first transition at that point whose mean Kane energy is 1 eV or more lies 0.74 eV higher.", "Direct absorption that is under 1 per μm, but can still matter in a thick piece, begins at the least direct gap of 0.96 eV.", "Some polarisation reaches 1 per μm at 1.28 eV, and at 1.69 eV all of them do, a spread of 0.41 eV. The first polarisation lies along b and the last at 34° from c, 90° apart.", "Up to 8 eV, the mean ε₂, smoothed, has a peak of 9.8 at 2.5 eV.", "Light of 589 nm lies above the direct gap, so the index there is the real part of a complex one, which we haven't tested and which can change fast with the wavelength. The mean index doesn't rise from 656 nm to 486, where it is 3.93 and 3.29, so it has no Abbe number.", "Sunlight (AM1.5G) offers 50.8 mA/cm² above the band gap of 0.95 eV, of which a film 500 nm thick on a mirror, with no reflection at its front, absorbs 33.5. With only the radiative loss of a perfect absorber with that gap, a film's efficiency would be 20.2%.", "The onsets share the error of HSE06's gap. In our tests on 27 semiconductors to which it gave under 1 eV, HSE06 missed the measured gap by 0.2 eV on average."]}, "run_times": {"this_property": ["HSE06 single point with band energies (10 atoms, 50 k-points, bands at 6 k-points): 32 s on 16 vCPUs (AMD EPYC).", "r²SCAN+rVV10 single point with independent-particle optics, 2 runs (10 atoms, 96 k-points): 38 s (1 k-point for the optics, 37 empty bands) and 32 min (78 empty bands) on 4 vCPUs (AMD EPYC).", "Together these used 2.3 vCPU-hours."]}}